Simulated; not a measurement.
{"formula": "SrMg3SiN4", "space_group": "I4_1/a", "property": "point defect", "of": {"defect": "C on N's site", "site": ["N", "16f", 0.0531, 0.0767, 0.2001]}, "method": {"name": "DD-RSH-CAM supercell at one k-point, with the atoms held where r²SCAN left them after a search in PBEsol, and corrected for its size", "program": "VASP 6.6.1, with our DFT code for the band gap and the permittivities, and pydefect 0.10.1 for the correction", "known_error": "Four deep acceptors' levels were 0.4 to 1.2 eV deeper than measured."}, "notes": ["Each charge's spin was chosen at a k-point that splits degenerate levels, and in PBEsol unless another came close there, so a higher one may be the true one. Only the nearest neighbours are listed, so longer bonds may be left out.", "The remaining notes are on the crystal's structure and ground state.", "The gap in r²SCAN is typically 20 to 30% too narrow, by our tests."], "structure": {"origin_choice": 2, "cell": {"a": 11.519, "c": 13.543}, "sites": [["Sr", "16f", 0.2393, 0.0113, 0.3248], ["Mg", "16f", 0.0032, 0.3898, 0.8204], ["Mg", "16f", 0.0213, 0.4104, 0.5604], ["Mg", "16f", 0.0264, 0.4044, 0.0621], ["Si", "16f", 0.0358, 0.427, 0.3064], ["N", "16f", 0.0436, 0.096, 0.4171], ["N", "16f", 0.0531, 0.0767, 0.2001], ["N", "16f", 0.0804, 0.0749, 0.6856], ["N", "16f", 0.0934, 0.086, 0.9485]], "relaxed_in": "r²SCAN", "starting_structure": "a measured one from the Crystallography Open Database"}, "values": {"host_band_gap_eV": 4.41, "stable_charges": [1, 0, -1], "transition_levels": [{"charges": "+1/0", "above_valence_band_eV": 1.39, "below_conduction_band_eV": 3.02}, {"charges": "0/-1", "above_valence_band_eV": 2.04, "below_conduction_band_eV": 2.37}]}, "ground_state": {"method": "r²SCAN", "program": "our DFT code", "energy_above_hull_meV_per_atom": 0, "magnetic_order": "none"}, "notes_on_the_results": {"notes": ["Charges from +1 to −1 were calculated, in a supercell of 72 atoms whose images lie 10.6 Å apart. There, at one mean-value k-point, away from Γ, VASP relaxed twelve defect structures with PBEsol, and then, with r²SCAN, the best at each charge that the defect held. A relaxation stops, often at its first step in the second functional, once it is predicted to gain under 4 meV more in the first or 8 meV in the second, and that gain is counted. One that runs out of steps may have up to 50 meV left. The size correction (after Kumagai and Oba) uses a static permittivity of 16.7 to 17.1 by axis. Of three sites it is on the one that is lowest at a charge of −1, by 0.18 and 0.19 eV in PBEsol. Its other charges were started only there, and on another site its levels may differ. Of the four sites that N has, only three were calculated.", "VASP then ran DD-RSH-CAM on three of the defect's structures and on the perfect cell, with the atoms held. Those are the states that were stable in r²SCAN or might become so, and the hybrid hasn't tested any other charge. The valence-band top is the perfect cell's highest level, moved by r²SCAN's step from its k-point to the true top, and the gap of 4.4 eV is DD-RSH-CAM's by our DFT code. DD-RSH-CAM's share of exact exchange falls from 100% at short range to 22% at long range, which is the inverse of the crystal's electronic permittivity, and is half way between at 0.4 Å.", "As the Fermi level rises through the gap, the defect's charge goes from +1 to 0, then −1. (+1/0) lies 1.39 eV above the valence-band top and 3.02 eV below the conduction-band bottom. (0/−1) lies 2.04 eV above the valence-band top and 2.37 eV below the conduction-band bottom.", "Counting from the valence-band top, the study from r²SCAN's energies, in HSE06's gap of 3.8 eV, has (+1/0) at 0.98 eV; (0/−1) at 1.61 eV. That puts (+1/0) 2.78 eV and (0/−1) 2.15 eV below HSE06's conduction-band bottom.", "At a charge of −1, it has 1 Si at 1.82 Å and 3 Mg at 2.09 to 2.22 Å, where N had 1 Si at 1.77 Å and 3 Mg at 2.06 to 2.25 Å. At a charge of 0, with one unpaired electron and 62% of the atoms' spin on one C, it has 1 Si at 1.84 Å and 3 Mg at 2.14 to 2.36 Å, where N had 1 Si at 1.77 Å and 3 Mg at 2.06 to 2.25 Å. At a charge of +1, with two unpaired electrons and 60% of the atoms' spin on one C, it has 1 Si at 1.86 Å and 3 Mg at 2.19 to 2.47 Å, where N had 1 Si at 1.77 Å and 3 Mg at 2.06 to 2.25 Å."]}, "run_times": {"this_property": ["Our DFT code, r²SCAN DFPT permittivity and Born charges with their ground state (72 atoms, 16 k-points, further k-points of its own for the field's response): 1.7 min on 16 vCPUs (AMD EPYC).", "Our DFT code, RPA@r²SCAN dielectric matrix at one q-point with its ground state (72 atoms, 1 k-point, 3,748 empty bands, 100 eV screening cutoff): 5.4 min on 16 vCPUs (Intel Xeon).", "Our DFT code, DD-RSH-CAM single point (72 atoms, 2×2×2 k-mesh): 2.1 min on 32 vCPUs (AMD EPYC).", "Our DFT code, DD-RSH-CAM's screened stand-in single point with band energies (72 atoms, 2×2×2 k-mesh, bands at 2 k-points): 4.5 min on 32 vCPUs (AMD EPYC).", "Our DFT code, r²SCAN single point (72 atoms, 16 k-points): 28 s on 4 vCPUs (Intel Xeon 6975P-C).", "Our DFT code, HSE06 single point with band energies (72 atoms, 2×2×2 k-mesh, bands at 2 k-points): 3.5 min on 32 vCPUs (AMD EPYC).", "Our DFT code, r²SCAN single point with band energies (72 atoms, 3×3×3 k-mesh, bands at 4 k-points): 13 s on 16 vCPUs (AMD EPYC).", "Our DFT code, r²SCAN DFPT Γ-point phonons, permittivity and Born charges with their ground state (72 atoms, 16 k-points, further k-points of its own for the field's response): 5.7 min on 16 vCPUs (AMD EPYC).", "pydefect, finite-size charge corrections, 13 runs: 2 to 3 s each on 4 vCPUs (AMD EPYC), summing to 31 s.", "Its runs, timed or not, include those on the perfect crystal, and the semilocal search for the defect's structures."]}}